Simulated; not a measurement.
{"series": "Crystals of M(C15H27N2)(C7H7) (C15H27N2 is CC(C)(C)c1nc(C(C)(C)C)c(C(C)(C)C)[n-]1; C7H7 is C1=CC=C[CH-]C=C1)", "what_changes": "the metal M, or the crystal's form", "about": "These values are gathered from the members' own records, and the series may have further members that aren't given here. A pair of members is compared in the methods that have both. The methods disagree on it if two put it in opposite orders, each by more than any stated margin, and it's otherwise too close to tell if one is within that margin. Signs are counted likewise. A percentage is null where the mean size is within the margin. Agreement between methods doesn't show that they're right.", "quantities": [{"quantity": "the static energy of sublimation, in kJ/mol", "methods_and_checks": ["Plane-wave PAW DFT in VASP 6.6.1, at 520 eV, without spin–orbit coupling. rev-vdW-DF2 relaxed the crystal, with its cell and in its starting symmetry unless a mode at Γ proved clearly unstable, and the free molecule. r²SCAN-D4, r²SCAN+rVV10 and, in all but the dearest crystals, PBE0-D4 are single points on those structures. The compound is taken to stay this crystal and to evaporate whole: melting, other crystal forms, the loss of a ligand and decomposition weren't calculated, so a value doesn't show that it can be sublimed. In a check against measurements, rev-vdW-DF2 met our marks for enthalpies and temperatures, but missed our mark for changes between like compounds. They're mostly halides, carbonyls, cyclopentadienyls and β-diketonates, with no amide or alkoxide. Some vibrations, single points and gases' shapes were redone after its first scores. On 69 measured crystals the enthalpy's mean error was 13% in rev-vdW-DF2, 13% in r²SCAN-D4, 19% in r²SCAN+rVV10 and 11% in PBE0-D4, with biases of +8%, +3%, +17% and +3%. Part of that is the measurements', as two of one compound differ by 13% on average, in the 39 that have several. In rev-vdW-DF2 the change between 92 like pairs was off by 14 kJ/mol (81% of its mean size), with the right sign in 40 of the 53 changes of 10 kJ/mol or more. On 29, the kelvins at which a measured pressure is reached were off by 8%, 12%, 8% and 12%, in that order of methods, and the pressures by a mean 1.0, 1.6, 1.0 and 1.7 powers of ten. For the 16 metal-organics, hypothetical packings included, log10 of the calculated pressure over the measured one averaged +1.2, +1.9, +0.1 and +2.4, and 9 M(acac)3's entropies of sublimation were 12 to 20% too high, which r²SCAN+rVV10's high enthalpies offset. Hypothetical packings were off by 24% in 25 enthalpies and 15% in 6 temperatures, in rev-vdW-DF2. The worst temperature, ZrBr4's, was off by -44%."], "members": [{"member": "Ti(C15H27N2)(C7H7) in P2_1/c, hypothetical, packed as its analogue in COD 7022361", "rev-vdW-DF2": 127.8, "r²SCAN-D4": 109.9, "r²SCAN+rVV10": 132.1, "PBE0-D4": 102.9}, {"member": "Zr(C15H27N2)(C7H7) in P2_1/c, COD 7022361", "rev-vdW-DF2": 127.6, "r²SCAN-D4": 108.2, "r²SCAN+rVV10": 130.9, "PBE0-D4": 102.8}], "agreement": {"margin": 2.0, "all methods": {"on_each_member's_sign": {"agree": 2, "disagree": 0}, "on_each_pair's_order": {"agree": 0, "disagree": 0, "too_close_to_tell": 1}}, "r²SCAN-D4 against rev-vdW-DF2": {"on_each_member's_sign": {"agree": 2, "disagree": 0}, "on_each_pair's_order": {"agree": 0, "disagree": 0, "too_close_to_tell": 1}, "mean_difference": -18.6, "mean_absolute_difference_as_percent_of_the_mean_size": 14.6, "mean_absolute_difference_in_changes_between_members_as_percent_of_their_mean_size": null}, "r²SCAN+rVV10 against rev-vdW-DF2": {"on_each_member's_sign": {"agree": 2, "disagree": 0}, "on_each_pair's_order": {"agree": 0, "disagree": 0, "too_close_to_tell": 1}, "mean_difference": 3.8, "mean_absolute_difference_as_percent_of_the_mean_size": 3.0, "mean_absolute_difference_in_changes_between_members_as_percent_of_their_mean_size": null}, "PBE0-D4 against rev-vdW-DF2": {"on_each_member's_sign": {"agree": 2, "disagree": 0}, "on_each_pair's_order": {"agree": 0, "disagree": 0, "too_close_to_tell": 1}, "mean_difference": -24.8, "mean_absolute_difference_as_percent_of_the_mean_size": 19.5, "mean_absolute_difference_in_changes_between_members_as_percent_of_their_mean_size": null}}}]}